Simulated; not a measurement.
{"material": "amorphous Si₅₂La₂₅Zr₂₃ oxide", "nominal_atomic_percent": {"La": 8.7, "O": 65.22, "Si": 18.09, "Zr": 8.0}, "how_its_cells_were_made": "The learned potential PET-MAD-S 1.6 cooled 6 melts of about 100 atoms (starting temperature 4100 to 4300 K) at 90 to 94 K/ps, with its pressure corrected to DFT's, to 45% of their starting temperature, and then to 300 K in a few ps. VASP, in r²SCAN+rVV10 without spin, then relaxed each glass's atoms and volume at 0 K. Springs kept the hot anions from pairing. So fast a quench leaves more disorder than a real glass has, and the composition may really crystallise or unmix.", "cell": "Number 4 of 6. One cell's values scatter about the glass's.", "atoms_in_the_cell": {"La": 8, "O": 64, "Si": 18, "Zr": 8}, "structure": {"method": "A learned potential's quench, last relaxed in r²SCAN+rVV10 by our DFT code.", "cubic_cell_side_angstrom": 11.066, "positions_angstrom": {"La": [[0.91, 6.39, 1.09], [1.58, 2.26, 4.0], [1.84, 0.34, 0.85], [6.89, 2.87, 9.58], [8.57, 9.23, 5.36], [8.66, 6.09, 10.69], [3.6, 0.0, 7.68], [6.04, 7.18, 3.19]], "O": [[3.9, 3.12, 6.76], [7.03, 7.71, 9.43], [2.34, 10.27, 2.99], [0.09, 0.69, 2.81], [10.25, 7.88, 10.77], [11.06, 9.3, 4.38], [2.02, 7.41, 9.82], [3.7, 1.27, 4.92], [1.97, 4.19, 8.38], [3.88, 3.74, 4.16], [2.5, 2.29, 1.93], [10.91, 0.79, 5.59], [10.85, 10.5, 10.57], [2.46, 1.89, 10.17], [4.87, 1.42, 9.14], [3.5, 6.29, 7.57], [10.46, 3.08, 4.44], [7.69, 5.03, 3.02], [8.41, 4.57, 6.19], [7.81, 4.88, 8.79], [1.76, 6.76, 5.63], [4.18, 5.75, 2.46], [2.22, 4.59, 0.25], [10.54, 2.95, 7.32], [10.8, 2.0, 10.41], [5.62, 0.21, 6.38], [6.06, 2.55, 5.33], [4.62, 3.44, 10.83], [6.73, 7.47, 0.86], [5.69, 0.5, 2.98], [10.83, 5.07, 10.5], [4.43, 1.05, 0.7], [2.57, 8.69, 0.9], [7.0, 1.06, 0.68], [10.67, 0.46, 8.2], [8.55, 0.56, 9.88], [7.95, 6.98, 7.11], [8.31, 2.47, 2.68], [2.27, 7.64, 3.3], [1.67, 4.11, 5.75], [7.27, 2.01, 7.63], [9.1, 10.55, 3.4], [7.72, 4.07, 0.54], [5.51, 7.96, 7.3], [10.94, 5.89, 7.43], [8.31, 7.42, 3.74], [8.02, 0.8, 5.41], [4.59, 6.56, 5.15], [4.57, 8.0, 10.41], [4.54, 8.98, 2.78], [10.19, 5.76, 4.36], [7.74, 9.52, 7.52], [8.64, 9.86, 0.71], [9.74, 6.14, 1.81], [2.94, 10.02, 9.75], [5.94, 5.35, 7.03], [3.42, 9.69, 5.64], [5.86, 3.0, 2.07], [6.4, 9.14, 4.65], [1.73, 1.78, 7.15], [6.37, 9.91, 10.59], [10.97, 9.31, 1.77], [1.33, 8.74, 7.22], [1.79, 4.76, 2.85]], "Si": [[4.06, 1.99, 10.4], [4.85, 6.54, 6.76], [9.06, 6.06, 3.27], [2.32, 3.37, 7.05], [7.44, 3.68, 2.08], [10.12, 9.3, 0.37], [0.05, 1.49, 7.01], [7.63, 10.84, 10.99], [6.77, 1.38, 6.28], [7.04, 8.15, 7.84], [7.55, 5.38, 7.26], [2.97, 8.87, 2.49], [6.14, 8.28, 10.68], [4.46, 2.68, 5.25], [3.04, 8.53, 10.36], [10.19, 0.68, 9.72], [10.66, 10.21, 3.11], [5.72, 1.37, 1.68]], "Zr": [[10.4, 4.59, 5.98], [4.94, 10.42, 4.46], [0.99, 3.64, 10.05], [2.84, 5.66, 4.26], [1.71, 8.72, 5.28], [1.56, 6.82, 7.81], [3.57, 4.03, 1.65], [9.34, 1.51, 4.06]]}}, "density": {"method": "The volume that VASP's r²SCAN+rVV10 gave after the learned potential's quench.", "known_error": "It was 4% from the measured density (root mean square) in 45 oxide glasses and dense films.", "g_per_cm3": 4.13}, "thermal_conductivity": {"method": "Calculated by the harmonic theory of Allen and Feldman, in r²SCAN+rVV10 without spin, by our plane-wave PAW DFT code. That relaxed the cell's atoms again at its volume, to 0.003 eV/Å, and found its force constants by perturbation theory, at 500 eV and Γ. They were interpolated to 4×4×4 wavevectors, with the long-ranged forces of the Born charges. A mode's diffusivity sums its couplings to the others by the heat flux, and we gave that sum's delta function a Gaussian's standard deviation of 1.3 meV, which is four spacings of the lower half of the modes. The modes have Bose–Einstein statistics, and the structure is frozen at every temperature. Anharmonicity, the long free paths of sound waves, any electrons' heat and a film's interfaces are left out.", "known_error": "It usually reads low, and it failed its check on films. For about 55 bulk oxide glasses at room temperature, it gave a median 0.8 of the measured value, and 0.65 to 1.1 for eight in ten. About a quarter of those were measured as diffusivities, which we multiplied by our own heat capacities. For 19 oxide and nitride films the median was 0.8 too, but that range was 0.5 to 1.6, and it predicted the changes between one laboratory's films no better than assuming none. In–Zn and In–Ga–Zn oxides read 0.45 to 0.75, and no oxide of Hf or Zr could be checked. Other temperatures are nearly unchecked, and the cold values can be much lower still, as Si₃N₄'s was at 100 K.", "at_300_k_w_per_m_k": 0.651, "along_x_y_and_z_at_300_k_w_per_m_k": [0.683, 0.611, 0.658], "by_temperature_w_per_m_k": {"100 K": 0.343, "150 K": 0.463, "200 K": 0.546, "250 K": 0.606, "300 K": 0.651, "400 K": 0.71, "500 K": 0.746, "600 K": 0.77}}, "dielectric_response": {"method": "Perturbation theory in r²SCAN+rVV10 by our DFT code, on a shifted 2×2×2 mesh, with the ions' part from the harmonic modes at Γ. One soft mode can dominate that part in a cell.", "known_error": "These weren't themselves checked against measurements. In 356 oxide cells both constants were a median 2% above those of a method in VASP, whose static constant erred by about 25% against measured oxides. That one was 1.6 to 1.8 times too high for five of nine films with much La or Zr, and only 0.4 to 0.6 of the four highest measured constants, those of Nb₂O₅, SrTa₂O₆, LaLuO₃ and a bismuth borate.", "electronic_dielectric_constant": 3.2, "static_dielectric_constant": 11.3, "mean_born_charges_e": {"La": 4.07, "O": -2.03, "Si": 3.34, "Zr": 4.68}}, "run_times": ["r²SCAN+rVV10 relaxation, perturbation theory with a field and Allen–Feldman sums in our DFT code (98 atoms): 506 s on 16 vCPUs (AMD EPYC)."]}